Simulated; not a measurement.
{"formula": "TiVSb", "space_group": "I4/mmm", "property": "electric field gradients and quadrupole couplings", "method": {"name": "r²SCAN", "program": "dft", "known_error": "In our tests on 74 crystals, none a known magnet or with a U, 83 quadrupole couplings lay typically 10% from the measured ones, but small ones can be far off, and in four salts with nearly degenerate d orbitals Fe's Mössbauer splittings were mostly 1.6 to 3 times too large."}, "notes": ["The gradients are for atoms at rest. Vzz is the tensor's principal value of largest size. A coupling is the size of eQVzz/h, for the isotope's tabulated quadrupole moment Q (Stone, IAEA, INDC(NDS)-0833, 2021).", "Spin–orbit coupling is left out, which can move the gradients at and beside Sb. In our tests it moved some heavy elements' by next to nothing, and Bi's in Bi₂Se₃ by over half.", "The gradients are those of the magnetic state, whose order, uneven filling of the orbitals or slight distortion can give a site a gradient or an asymmetry that the structure's symmetry forbids. Where it makes a site's atoms differ, the largest is given. An NQR line leaves out the hyperfine field of that order, which would split it."], "caution": "Some of these results are doubtful; see the notes after them.", "structure": {"cell": {"a": 3.942, "c": 13.819}, "sites": [["Ti", "4e", 0, 0, 0.1572], ["V", "4c", 0, 0.5, 0], ["Sb", "4e", 0, 0, 0.3596]], "relaxed_in": "r²SCAN", "starting_structure": "a calculated one from the Alexandria database"}, "values": {"sites": {"Ti": {"Vzz_1e21_V_per_m2": -3.5, "asymmetry": 0.0, "isotope": "49Ti", "quadrupole_coupling_size_MHz": 20.9, "highest_NQR_line_MHz": 4.48}, "V": {"Vzz_1e21_V_per_m2": -3.46, "asymmetry": 0.15, "isotope": "51V", "quadrupole_coupling_size_MHz": 4.35, "highest_NQR_line_MHz": 0.931}, "Sb": {"Vzz_1e21_V_per_m2": -1.56, "asymmetry": 0.0, "Vzz_axis": "along c (towards a neighbouring Ti)", "isotope": "121Sb", "quadrupole_coupling_size_MHz": 20.5, "highest_NQR_line_MHz": 6.16}}}, "ground_state": {"method": "r²SCAN", "program": "dft", "energy_above_hull_meV_per_atom": 15, "magnetic_order": "antiferromagnetic"}, "notes_on_the_results": {"notes": ["By Löwdin's projections, Sb's p orbital along the axis of Vzz holds 1.33 electrons, and the two across it 1.29 each on average. These counts move charge from anions to cations, so they compare only between sites with like neighbours, and to about 0.03 electron. In our tests an imbalance of under 0.2 electron followed the gradient poorly.", "At Ti and V, a coarser mesh of k-points may change the gradient by up to a quarter, or by 0.04 × 10²¹ V/m² where it is small.", "The remaining notes are on the crystal's structure and ground state.", "Only some starts reach its moments, and DFT often gives such a metal moments that the real one lacks, so this one's may not be real."]}, "run_times": {"this_property": ["r²SCAN single point with electric field gradients, 2 runs (6 atoms, spin-polarised): 45 s (1,728 k-points) and 81 s (3,888 k-points) on 16 vCPUs (AMD EPYC).", "r²SCAN single point (6 atoms, 800 k-points, spin-polarised): 79 s on 4 vCPUs (AMD EPYC).", "Together these used 39 vCPU-minutes."]}}